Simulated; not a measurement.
{"formula": "Sr3W2N6", "space_group": "I4/mmm", "property": "relaxed structure and formation energy", "method": {"name": "r²SCAN", "program": "our DFT code", "known_error": "On compounds other than oxides and halides in our tests, it missed measured formation enthalpies by 0.06 eV per atom and volumes by 1.6% on average. Its competing phases and elements may have used one too. Put on one zero, their energies agreed within 0.13 meV per atom in nine of ten, but about one magnetic run in fifty ended in another state."}, "notes": ["The values with spin–orbit coupling rest on a further run, with no atom moved. All the others leave it out. In our tests on six compounds, our DFT code and VASP differed by 0.01 eV per atom on average in the coupling's effect on the formation energy.", "The hull is built from a list of measured and predicted phases of these elements, in the same method. Most of those were relaxed by a learned potential and then loosely by DFT, which in a few left the potential's cell as it was.", "In our tests the cohesive energies of 22 transition metals missed by 0.4 eV per atom on average, and a compound carries its elements' errors in proportion.", "The states at the Fermi level are averaged over about 0.1 eV.", "A label such as Sr1 counts that element's sites, in the structure's order.", "The formation energy is relative to fcc Sr (ferromagnetic in r²SCAN, unlike the real metal; the moments lower that metal by about 8 meV per Sr atom), bcc W and N₂ molecules."], "caution": "Some of these results are doubtful; see the notes after them.", "structure": {"cell": {"a": 3.948, "c": 20.959}, "sites": [["Sr", "2a", 0, 0, 0], ["Sr", "4e", 0, 0, 0.1828], ["W", "4e", 0, 0, 0.3955], ["N", "4e", 0, 0, 0.3091], ["N", "8g", 0, 0.5, 0.0861]], "relaxed_in": "r²SCAN", "before_relaxation": {"source": "a guess, made by putting other elements into another crystal's structure, and relaxing or resizing it with learned potentials", "space_group": "Fmm2", "cell": {"a": 5.584, "b": 21.033, "c": 5.579}, "sites": [["Sr", "4a", 0, 0, 0], ["Sr", "8c", 0, 0.1838, 0.016], ["W", "8c", 0, 0.1043, 0.5214], ["N", "8c", 0, 0.1908, 0.5136], ["N", "16e", 0.2472, 0.0847, 0.242]]}}, "values": {"formation_energy_eV_per_atom": -1.064, "energy_above_hull_meV_per_atom": 0, "cohesive_energy_eV_per_atom": 5.61, "band_gap_eV": 0.0, "states_at_fermi_level_per_eV_per_atom": 0.1, "unenhanced_sommerfeld_coefficient_mJ_per_K2_per_mol_of_atoms": 0.23, "density_g_per_cm3": 7.27, "volume_Å3_per_atom": 14.85, "magnetic_order": "none", "formation_energy_with_spin_orbit_eV_per_atom": -1.053, "band_gap_with_spin_orbit_eV": 0.0, "states_at_fermi_level_with_spin_orbit_per_eV_per_atom": 0.1, "dimensions_of_bonding": 3, "is_polar": false, "nearest_neighbours_Å": {"W–N": 1.81, "Sr–N": 2.65}, "neighbours": {"Sr1": "8 N at 2.67 Å [distorted SrN₈ cube]", "Sr2": "9 N (1 at 2.65, 4 at 2.80 and 4 at 2.83 Å)", "W": "5 N (1 at 1.81 and 4 at 2.01 Å) [WN₅ square pyramid]", "N1": "1 W at 1.81 Å and 5 Sr (1 at 2.65 and 4 at 2.80 Å)", "N2": "2 W at 2.01 Å (158° apart) and 4 Sr (2 at 2.67 and 2 at 2.83 Å)"}, "shortest_distances_of_other_pairs_Å": {"Sr–W": 3.24, "Sr–Sr": 3.83, "W–W": 3.95}, "lowest_mixture_of_other_formulas": [{"formula": "Sr3WN4", "space_group": "C2/c", "share_of_atoms": 0.545, "formation_energy_eV_per_atom": -1.183, "structure_is_by_analogy": true}, {"formula": "Sr3W5N12", "space_group": "Ia-3d", "share_of_atoms": 0.455, "formation_energy_eV_per_atom": -0.791, "structure_is_from": "OQMD"}], "energy_above_that_mixture_meV_per_atom": -59}, "notes_on_the_results": {"notes": ["A learned potential took the relaxation's first steps, and DFT finished it. Its relaxation looked for no distortion of lower symmetry, except any that an order of spins or orbitals brings. A separate calculation of its harmonic phonons, in the same method, gave an imaginary mode. That may mean that the crystal would distort at 0 K, but in a metal or a magnet it can also be only an error of that calculation. These values are for the structure as given.", "The crystal's relaxation began in space group Fmm2 with 11 atoms in the primitive cell, and ended within 0.03 Å of the higher symmetry of space group I4/mmm.", "Through its 8 N, Sr1 shares faces with 2 Sr, edges with 4 Sr and 8 W, and corners with 8 Sr. Through its 9 N, Sr2 shares faces with 5 Sr and 4 W, edges with 4 Sr, and corners with 8 Sr and 1 W. Through its 5 N, W shares faces with 4 Sr, edges with 4 Sr, and corners with 1 Sr and 4 W (W–N–W 158°).", "No other structure of this formula was found to lie lower.", "No lower state came from starting with parallel spins.", "Its electrons could fill whole bands, but these overlap the next by at least 0.95 eV."]}, "run_times": {"relaxation_and_ground_state": ["The learned potential PET-MAD, first guess at the structure, which DFT may not use (11 atoms): 12 s on 4 vCPUs (AMD EPYC).", "Our DFT code, r²SCAN single point, 4 runs (11 atoms): from 15 s (243 k-points, light settings) to 26 s (243 k-points, spin-polarised, light settings) on 4 vCPUs (AMD EPYC), summing to 77 s.", "Our DFT code, r²SCAN relaxation, 3 runs (11 atoms): from 10 s (256 k-points, 5 steps) to 21 s (585 k-points, 7 steps) on 16 vCPUs (AMD EPYC), summing to 44 s.", "Our DFT code, r²SCAN single point with band energies (11 atoms, 297 k-points, bands at 253 k-points): 19 s on 16 vCPUs (AMD EPYC).", "Our DFT code, r²SCAN single point with density of states (11 atoms, 144 k-points, 1,152-point k-mesh for the density of states): 10 s on 16 vCPUs (AMD EPYC).", "Our DFT code, r²SCAN+SOC single point with density of states (11 atoms, 144 k-points, 1,152-point k-mesh for the density of states): 58 s on 16 vCPUs (AMD EPYC).", "Together these used 41 vCPU-minutes."]}}